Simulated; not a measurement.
{"formula": "Sr2TeS", "space_group": "P4/mmm", "property": "orbital make-up of the electronic states", "method": {"name": "r²SCAN+rVV10, with Löwdin's projections of the states", "program": "our DFT code", "known_error": "In our tests on 61 crystals, our DFT code and VASP agreed within 0.05 eV on a centre and 1 point on a share nine times in ten, but another choice of orbitals often changes a share by 10 to 60% of itself, and typically moves a centre by 0.1 eV, or by 0.3 for an early metal's d and 0.7 for a metal's p."}, "notes": ["Our DFT code projects the states on free atoms' orbitals, made orthogonal by Löwdin's method, and our own script averages over energy, so counts and shares are approximate.", "A shell's centre is the mean energy of the middle 80% of its filled states, over all its element's atoms, and its marks are the means around their 10% and 90% points. Its count includes its share of the bonds, so a formally empty shell has one too.", "Energies are from the valence-band top, and states are counted down to −17 eV. A shell may have gaps between its marks, so its centre is a mean and needn't be a level. Weight in a distant band can pull a mark far out, and the centre too.", "The shares of the highest filled and the lowest empty state are means over any states that are degenerate with them. Those within 0.3 eV can differ, since a flatter band nearby can outweigh that state.", "The rest of the states lies in shells that aren't named, such as most elements' outer s, or in no orbital, as between the atoms. Most metals' empty p shells aren't projected on, so their neighbours' counts and shares take in part of that weight.", "The empty d shell of Sr is projected on for the shares, and not for the counts.", "The d shell of Sr is wide enough to take in part of the neighbours' states, so its weight in the filled states can be too high.", "These states are calculated without spin–orbit coupling, which would split Te 5p.", "The remaining notes are on the crystal's structure and ground state.", "The gap in r²SCAN+rVV10 is typically 20 to 30% too narrow, by our tests.", "With spin–orbit coupling a gap in r²SCAN+rVV10 is usually too narrow, so it needn't be nearer the real one than the gap without."], "structure": {"cell": {"a": 4.51, "c": 6.38}, "sites": [["Sr", "1a", 0, 0, 0], ["Sr", "1d", 0.5, 0.5, 0.5], ["Te", "1b", 0, 0, 0.5], ["S", "1c", 0.5, 0.5, 0]], "relaxed_in": "r²SCAN+rVV10", "starting_structure": "a calculated one from the Open Quantum Materials Database"}, "values": {"filled_shells": {"Te 5s": {"electrons_per_atom": 1.8, "centre_eV": -9.78, "lower_mark_eV": -10.0, "upper_mark_eV": -9.6}, "Te 5p": {"electrons_per_atom": 5.5, "centre_eV": -1.37, "lower_mark_eV": -2.3, "upper_mark_eV": -0.6}, "S 3p": {"electrons_per_atom": 5.5, "centre_eV": -1.09, "lower_mark_eV": -2.0, "upper_mark_eV": -0.6}}, "shares_within_0.3_eV_of_the_valence_band_top_percent": {"Te 5p": 53, "S 3p": 40, "Sr 4d": 6, "the rest": 2}, "shares_within_0.3_eV_of_the_conduction_band_bottom_percent": {"Sr 4d": 95, "Te 5p": 1, "S 3p": 1, "the rest": 3}, "shares_of_the_highest_filled_state_percent": {"Te 5p": 67, "S 3p": 31, "the rest": 2}, "shares_of_the_lowest_empty_state_percent": {"Sr 4d": 97, "the rest": 3}}, "ground_state": {"method": "r²SCAN+rVV10", "program": "our DFT code", "energy_above_hull_meV_per_atom": 106, "magnetic_order": "none"}, "run_times": {"this_property": ["Our DFT code, r²SCAN+rVV10 single point with density of states, 2 runs (4 atoms, 144 k-points, 1,296-point k-mesh for the density of states): 21 s each on 4 vCPUs (Intel Xeon).", "Of these, the runs added for the analysis of the shells (methods run: r²SCAN+rVV10) used 84 vCPU-seconds.", "Of these, the runs added for the analysis of the band edges (methods run: r²SCAN+rVV10) used 84 vCPU-seconds.", "A calculation may also rest on runs that weren't added for it."]}}